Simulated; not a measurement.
{"formula": "BaAg6Se4", "space_group": "I4/mmm", "property": "Bader charges", "method": {"name": "r²SCAN, with Bader's analysis of the density", "program": "our DFT code", "known_error": "In our tests on over 100 crystals, our DFT code's and VASP's mean charges of an element differed by 0.01 e in the median, and by about 0.3 e at most, in perchlorates, where our DFT code's match a calculation with all the electrons."}, "notes": ["Sites are numbered by element in the order of the structure's list, and are given only where an element's atoms differ by 0.05 e or more.", "A Bader charge is not an oxidation state: in a salt it's usually smaller, and in an alloy it also counts how the atoms share the space.", "Our own script averages the atoms' charges, and gives any maximum of the density on a bond between two like atoms of a non-metal or metalloid to those atoms.", "Electrons between the atoms, as in an electride, count as an atom's unless the density has a maximum there.", "The remaining notes are on the crystal's structure and ground state.", "r²SCAN puts Cu's and Ag's filled d levels too high, so such a compound's gap is typically 0.6 to 1.1 eV too narrow, and can close."], "structure": {"cell": {"a": 4.25, "c": 28.336}, "sites": [["Ag", "4d", 0, 0.5, 0.25], ["Ag", "8g", 0, 0.5, 0.124], ["Ba", "2a", 0, 0, 0], ["Se", "4e", 0, 0, 0.1874], ["Se", "4e", 0, 0, 0.4385]], "relaxed_in": "r²SCAN", "starting_structure": "a calculated one from the Alexandria database"}, "values": {"mean_charges_e": {"Ag": 0.3, "Ba": 1.46, "Se": -0.81}, "charges_of_unlike_sites_e": {"Se1": -0.64, "Se2": -0.97}, "mean_basin_volumes_Å3": {"Ag": 20.2, "Ba": 27.9, "Se": 26.7}}, "ground_state": {"method": "r²SCAN", "program": "our DFT code", "energy_above_hull_meV_per_atom": 42, "magnetic_order": "none"}, "run_times": {"this_property": ["Our DFT code, r²SCAN single point with Bader charges (11 atoms, 400 k-points): 28 s on 4 vCPUs (AMD EPYC)."]}}